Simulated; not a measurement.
{"layers_of": "C6H6", "formula": "C6H6", "series": "Only the coverage changes.", "abbreviations": {"C6H6": "benzene, C6H6"}, "face": "Ti₅Si₃(0001)", "about": "Part of a network of reactions for the thermal atomic layer deposition of Ti5Si3 on itself. The slab was cut from the crystal at rev-vdW-DF2's lattice (a = 7.444, c = 5.105 Å), and is 7.7 Å thick, with its lowest 53% of atoms held and Si and Ti outermost. In rev-vdW-DF2 it had the lowest surface energy of 13 endings of 3 low-index faces that aren't polar, each in its smallest cell, at chemical potentials midway between those of the film's equilibria with its two neighbouring solids. It's a magnet in rev-vdW-DF2, with up to 0.3 μB on an atom, and the learned potentials that proposed its structures take no spin. In rev-vdW-DF2's tests of this slab with Cl, CO and an adatom, a finer k-mesh than the energies' moved an energy of adsorption by up to 0.005 eV (0.2%), and more held layers by 0.08 eV (3.8%), where the percentages are of those energies' mean size. The moments lie in the slab's held underside, and the calculated crystal has none. They vary by a few μB a cell with the method and the k-mesh, at little cost in energy. r²SCAN+rVV10 would make the clean slab a stronger magnet, and 10 meV an atom lower than without spin, but that state isn't used.", "method": "Plane-wave PAW DFT in our DFT code. rev-vdW-DF2 made the structures and vibrations, from starts that learned potentials proposed, and r²SCAN+rVV10, optB88-vdW and RPBE are single points on those structures. optB88-vdW is close kin to rev-vdW-DF2, so their agreement shows little. RPBE has no dispersion, so it binds large fragments too weakly, to the slab and to each other. A star marks what is adsorbed. Energies are electronic, with no zero-point energy unless they say so. PET-MAD ran with D3 dispersion. The slab is Ti54Si36, with its lowest 48 atoms held, in a cell of 1.44 nm² by 25 Å, with a dipole correction. Its k-mesh is 2×2 shifted for structures and 2×2 shifted for energies, which are extrapolated from a Gaussian smearing of 0.2 eV. Each energy had a search for lower electronic states. rev-vdW-DF2's also tested for a magnet, and the other methods have spin only where it found one. Each layer is the lowest that was found with every copy whole and touching the slab, and with no atom of the slab over about 1.8 Å from its site. It has to repeat with the cell, so an order that doesn't fit is missed. Copies may not come within bonding distance, of about 1.25 single bonds, except by metal, Si or B atoms, or as bare P. Nothing here tests a layer against breaking up, or against a compound of the film. The cell holds only a few copies, and some counts can't pack evenly in it. So where the binding jumps, and by how much, depends on the cell as well as on the ligand. ", "known_errors": ["Against 9 binding energies of H, O and small molecules on Ru, Rh and Ir, derived from measurements, the mean absolute error was 0.33 eV (29% of the mean size) in rev-vdW-DF2, 0.49 (43%) in r²SCAN+rVV10, 0.33 (29%) in optB88-vdW and 0.29 (25%) in RPBE. In rev-vdW-DF2, all of them were too strong. RPBE's error is mostly that of NH₃ and two alkanes, which it binds too weakly or not at all. In rev-vdW-DF2, 7 differences between them of over 0.2 eV (0.61 on average) were 25% off, and 100% had the right sign. So rev-vdW-DF2 missed our pass mark (0.2 eV and 25%, with differences under 50% off and 85% right in sign). Trends between faces are barely tested. No measured case had a halogen, a precursor or a large ligand, or was on Mo or a compound.", "Against the 7 densest layers seen in vacuum on Ru and Rh, the mean absolute error was 0.10 of a layer (17% of the mean size) in rev-vdW-DF2, 0.14 (23%) in r²SCAN+rVV10, 0.10 (17%) in optB88-vdW and 0.08 (14%) in RPBE. Ours end where one more molecule binds by under 30 kT, partly at assumed temperatures, and Cl's and Br's were 56% and 31% too dense in rev-vdW-DF2, though slow sticking may limit the measured ones. Against 2 measured falls of binding with coverage on Ru, the mean absolute error was 0.18 eV (41% of the mean size) in rev-vdW-DF2, 0.15 (34%) in r²SCAN+rVV10, 0.18 (40%) in optB88-vdW and 0.07 (16%) in RPBE. So rev-vdW-DF2 met our pass mark (20% in the layers, and 0.2 eV and 50% in the falls). No measured case was of a large ligand, or on Mo or a compound.", "For 42 random fragments and faces, a search twice as long from another seed differed by 0.010 eV a copy on average over 216 counts (4% of their mean change with coverage), and 0.24 at worst, where no atom of the slab had moved by over 0.8 Å. Where one had, it was 0.037 eV a copy on average over 69 counts (11% of their mean change with coverage), and 0.23 at worst.", "In 54 random cases with no spin in the narrower cells, VASP's r²SCAN+rVV10 gave the changes in a copy's mean energy with coverage within 0.011 eV of this program's on average (2.4% of their mean size), and 0.05 eV at worst."], "search": "At each count the learned potential PET-MAD began 80 to 96 relaxations, of ordered and random arrangements and of changes to the lowest. Another learned potential also ranked the lowest, with short anneals. DFT relaxed up to 5 of each count, and a lower one may exist.", "reaction": "C6H6(g) → C6H6*", "how_to_read": "A further copy's energy is the mean for those added since the row before. Structures have z from the clean slab's highest atom, and leave out H. Distances between copies leave out H.", "clean_face_in_rev-vdW-DF2": {"sides_Å": [[12.89, 0.0], [-6.45, 11.17]], "repeats_of_its_smallest_cell": 3, "work_function_eV": 4.54, "highest_atoms_Å": "Ti 4.30 7.44 -1.14; Ti 4.30 0.00 -1.13; Ti -2.15 3.72 -1.13; Ti 2.15 3.72 -1.13; Ti -4.30 7.44 -1.14; Ti 8.60 0.00 -1.13; Ti 0.00 5.57 -0.20; Ti 6.45 9.29 -0.20; Ti 6.45 1.84 -0.20; Ti 4.82 4.66 -0.20; Ti -1.62 8.38 -0.20; Ti 11.27 0.94 -0.21; Ti 1.63 8.38 -0.20; Ti 1.63 0.94 -0.20; Ti 8.08 4.66 -0.20; Si 0.00 2.87 0.00; Si 6.45 6.60 0.00; Si 0.00 10.32 0.00; Si 2.49 6.01 0.00; Si -3.96 9.73 0.00; Si 8.94 2.28 0.00; Si 3.96 9.73 0.00; Si 3.96 2.28 0.00; Si -2.49 6.01 0.00"}, "layers": [{"copies": 1, "per_nm²": 0.7, "each_further_copy_eV": {"rev-vdW-DF2": -1.93, "r²SCAN+rVV10": -2.05, "optB88-vdW": -1.81, "RPBE": -0.39, "range": "1.66 eV, 107% of their mean size (0.24 eV without RPBE)", "signs": "agree"}, "in_rev-vdW-DF2": {"copies_by_their_bonds": {"C to 1 Ti (×3); C to 2 Ti (×3)": 1}, "bonds_to_the_slab_Å": {"C–Ti": "2.21 to 2.66"}, "work_function_eV": 4.16, "moment_of_the_cell_μB": {"clean": 1.9, "with_it": 2.13}, "largest_move_of_a_slab_atom_Å": 0.24, "structure_Å": "C 1.23 6.73 2.07; C 0.00 6.00 2.13; C -1.24 6.73 2.07; C -1.25 8.17 2.13; C 0.00 8.87 2.07; C 1.25 8.17 2.14"}}, {"copies": 2, "per_nm²": 1.4, "each_further_copy_eV": {"rev-vdW-DF2": -1.88, "r²SCAN+rVV10": -1.95, "optB88-vdW": -1.78, "RPBE": -0.3, "range": "1.65 eV, 112% of their mean size (0.17 eV without RPBE)", "signs": "agree"}, "mean_of_all_copies_eV": {"rev-vdW-DF2": -1.9, "r²SCAN+rVV10": -2.0, "optB88-vdW": -1.8, "RPBE": -0.34}, "in_rev-vdW-DF2": {"copies_by_their_bonds": {"C to 1 Ti (×3); C to 2 Ti (×3)": 2}, "bonds_to_the_slab_Å": {"C–Ti": "2.21 to 2.65"}, "to_the_nearest_other_copy_Å": "4.57", "work_function_eV": 3.91, "moment_of_the_cell_μB": {"clean": 1.9, "with_it": 1.48}, "largest_move_of_a_slab_atom_Å": 0.24, "structure_Å": "C 6.45 12.59 2.07; C 5.20 11.89 2.14; C 5.21 10.45 2.07; C 6.45 9.72 2.14; C 7.68 10.45 2.07; C 7.70 11.89 2.14; C 0.00 6.00 2.13; C -1.23 6.73 2.06; C -1.25 8.17 2.13; C 0.00 8.87 2.06; C 1.25 8.17 2.13; C 1.24 6.73 2.06"}}, {"copies": 3, "per_nm²": 2.1, "each_further_copy_eV": {"rev-vdW-DF2": -1.67, "r²SCAN+rVV10": -1.71, "optB88-vdW": -1.58, "RPBE": -0.05, "range": "1.66 eV, 133% of their mean size (0.13 eV without RPBE)", "signs": "agree"}, "mean_of_all_copies_eV": {"rev-vdW-DF2": -1.83, "r²SCAN+rVV10": -1.91, "optB88-vdW": -1.72, "RPBE": -0.25}, "in_rev-vdW-DF2": {"copies_by_their_bonds": {"C to 1 Ti (×3); C to 2 Ti (×3)": 3}, "bonds_to_the_slab_Å": {"C–Ti": "2.20 to 2.64"}, "to_the_nearest_other_copy_Å": "4.57", "work_function_eV": 3.71, "moment_of_the_cell_μB": {"clean": 1.9, "with_it": 1.27}, "largest_move_of_a_slab_atom_Å": 0.24, "structure_Å": "C 7.68 3.01 2.06; C 6.45 2.27 2.14; C 5.21 3.01 2.06; C 5.19 4.44 2.14; C 6.45 5.15 2.06; C 7.70 4.45 2.14; C 0.00 6.00 2.14; C -1.23 6.73 2.06; C -1.25 8.17 2.14; C 0.00 8.87 2.06; C 1.25 8.17 2.14; C 1.24 6.73 2.06; C 14.13 -0.71 2.07; C 12.89 -1.45 2.14; C 11.66 -0.71 2.06; C 11.64 0.72 2.14; C 12.89 1.43 2.06; C 14.15 0.72 2.14"}}], "denser_layers": "With 4 copies DFT's relaxations left no such layer: a copy rose out of contact with the slab (7 starts). So the last row is where the search ended, and a real layer may saturate before or after it.", "whether_the_methods_agree_on_further_copies": {"margin_eV": 0.05, "on_each_member's_sign": {"agree": 3, "disagree": 0}, "on_each_pair's_order": {"agree": 2, "disagree": 0, "too_close_to_tell": 1}}, "doubts": ["Some of these results are doubtful; see the notes after them."], "notes_on_the_results": {"doubts": ["The layer of 1 has no spin in r²SCAN+rVV10, which would make the slab a stronger magnet. Its energy includes rev-vdW-DF2's change with spin less the clean slab's, of -0.02 eV.", "The layer of 1 had the program's warning on its electronic state: unconfirmed state.", "The layer of 2 has no spin in r²SCAN+rVV10, which would make the slab a stronger magnet. Its energy includes rev-vdW-DF2's change with spin less the clean slab's, of -0.01 eV.", "The layer of 2 had the program's warning on its electronic state: unconfirmed state.", "The layer of 3 has no spin in r²SCAN+rVV10, which would make the slab a stronger magnet. Its energy includes rev-vdW-DF2's change with spin less the clean slab's, of -0.01 eV.", "The layer of 3 had the program's warning on its electronic state: unconfirmed state."]}, "run_times": ["a search for a fragment's layers with the learned potential PET-MAD (162 atoms): 2,369 s on 16 vCPUs (Intel Xeon).", "anneals by molecular dynamics, and relaxations with a learned potential, and not DFT, 4 runs (102 to 138 atoms): 30 to 55 s each on one shared H100.", "relaxations with a learned potential, and not DFT, 4 runs (102 to 138 atoms): 1 to 3 s each on one shared H100.", "rev-vdW-DF2 relaxation of a slab in our DFT code, 22 runs (90 to 138 atoms): 458 to 4,170 s each on 16 vCPUs (AMD EPYC, Intel Xeon).", "rev-vdW-DF2 single point on a slab in our DFT code, with a search for lower electronic states, 9 runs (90 to 126 atoms): 28 to 2,634 s each on 16 vCPUs (AMD EPYC, Intel Xeon).", "r²SCAN+rVV10 single point on a slab in our DFT code, with a search for lower electronic states, 4 runs (90 to 126 atoms): 127 to 298 s each on 16 vCPUs (AMD EPYC, Intel Xeon).", "optB88-vdW single point on a slab in our DFT code, with a search for lower electronic states, 4 runs (90 to 126 atoms): 797 to 1,746 s each on 16 vCPUs (AMD EPYC, Intel Xeon).", "RPBE single point on a slab in our DFT code, with a search for lower electronic states, 4 runs (90 to 126 atoms): 1,398 to 3,073 s each on 16 vCPUs (AMD EPYC, Intel Xeon)."]}